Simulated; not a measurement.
{"property": "adsorption energy", "adsorbate": "BCl3", "adsorbate_name": "boron trichloride", "adsorbate_formula": "BCl3", "surface": "bare WC(0001), ending in W", "series": ["Adsorption of BCl3 on the bare close-packed faces of TiN, TaN and WC, changing the compound"], "definition": "The energy of the slab with one adsorbate, less those of the relaxed clean slab and the free adsorbate, so that a negative one means binding. It has no zero-point, thermal or spin–orbit term.", "method": "Plane-wave PAW DFT, with a dipole correction and Gaussian smearing of 0.2 eV, extrapolated to none. r²SCAN+rVV10 relaxed the slabs at a cutoff of 570 eV with a shifted 2×2 mesh, and their energies are single points with a Γ-centred 3×3 mesh. rev-vdW-DF2 and vdW-DF2 each relaxed the lowest structure and its references again, with no search of its own (so a looser form may be lower in it) and with the slab scaled to its own lattice, at 510 eV (570 for vdW-DF2). The free adsorbate is in a box, at Γ with 0.01 eV of smearing. The DFT code's cutoffs are the middle of a smooth edge, and its single points have its search for lower electronic states. The slab's runs have no spin.", "slab": "The slab was cut from the bulk crystal, with 7 atomic layers, and W outermost on both sides. The lowest 3 are held at the bulk's places. Its cell has 48 W and 36 C, and one adsorbate on one side, which is 1.14 per nm².", "search": "The learned potential PET-MAD with D3 and another learned potential proposed poses from 208 starts and 48 further moves. DFT took a few steps in 10 trials, and went on to relax 3. The search was for the whole molecule, and didn't look for its reactions, whose products may lie much lower. Starts were put in contact, so a barrier may lie between the gas and a structure here.", "known_errors": "Against 5 measured energies of small molecules on RuO₂, IrO₂ and TiN, r²SCAN+rVV10 failed our check. It missed them by 0.47 eV on average (41% of their mean), mostly binding too strongly. The other methods' errors in the energies were 31% in rev-vdW-DF2, 17% in vdW-DF2 and 36% in RPBE. None of those adsorbates had B or Cl. Against the RPA on its own structures, on Cu, Ru, Mo and TiN, r²SCAN+rVV10 bound molecules more strongly by 0.42 eV on average (44%, in 38 cases), and atoms and radicals by 0.45 eV (12%, in 17). rev-vdW-DF2 did so by 21% and 13%. In 70 random cases, two searches that were at least as thorough as this one differed by over 0.05 eV in five (by up to 1.2 eV, or about 50%), and in a sixth only one of them found a minimum with the molecule whole. So a lower structure is missed in a few per cent or more. In 25 cases, 1.3 to 2 times the area moved the energy by 0.02 eV on average (1%), and 0.19 at most. On ten metallic faces two more held layers moved CO's and O's energies by 0.06 eV on average (2%), and by 0.13 at most.", "adsorption_energy_eV": {"r²SCAN+rVV10": -2.25, "rev-vdW-DF2": -2.2, "vdW-DF2": -1.16}, "agreement": "The 3 functionals agree on the sign. They span 1.09 eV, or 48% of r²SCAN+rVV10's value.", "lower_product_from_another_start": {"about": "So in r²SCAN+rVV10 the whole adsorbate is at best metastable. The barrier to this wasn't calculated and may be high, and other products may lie lower.", "binding": "It is split into BCl2 (bonded to the surface's W) and Cl (bonded to the surface's W). Within the adsorbate 1 B–Cl bond opened.", "energy_from_the_same_zero_eV": {"r²SCAN+rVV10": -3.37, "rev-vdW-DF2": -3.18, "vdW-DF2": -2.01}}, "log10_of_the_desorption_rate_per_s": {"about": "Only an estimate, which takes the binding energy for the barrier. Its prefactor of 1e16 per second is assumed, and could be off by two or three powers of ten. Each 0.1 eV of error in the energy is about another, and r²SCAN+rVV10 mostly binds too strongly, so the true rate is probably higher, and may lie outside the range. A reaction may come first.", "150 °C": {"r²SCAN+rVV10": -11, "range_over_the_functionals": [-11, 2]}, "300 °C": {"r²SCAN+rVV10": -4, "range_over_the_functionals": [-4, 6]}}, "in_r²SCAN+rVV10": {"geometry": {"about": "A bond here is a distance within 0.4 Å of the sum of two covalent radii, or 0.3 Å with H.", "binding": "3 of its Cl are each bonded to 1 W of the surface; its B is bonded to 3 W of the surface.", "bonds_to_the_surface": {"adsorbate Cl (which had bonds to 1 B) to surface W (which had 3 C among its neighbours)": {"ang": [2.56, 2.56, 2.56], "bond_index_ICOBI": [0.32, 0.32, 0.32]}, "adsorbate B (which had bonds to 3 Cl) to surface W (which had 3 C among its neighbours)": {"ang": [2.53, 2.54, 2.54], "bond_index_ICOBI": [0.3, 0.29, 0.29]}}, "height_of_its_lowest_B_over_the_outermost_W_ang": 1.95, "its_most_changed_bonds_free_and_adsorbed_ang": {"B–Cl": [[1.739, 1.878], [1.739, 1.878], [1.739, 1.877]]}, "angles_free_and_adsorbed_deg": {"at its bonded B": [[120.0, 120.0, 120.0], [107.8, 107.9, 108.0]]}, "largest_move_in_the_slab_but_for_H_ang": {"W": 0.07}, "shortest_distance_to_its_periodic_images_ang": 7.59}, "parts_of_the_energy_eV": {"straining_the_slab": 0.18, "straining_the_adsorbate": 1.95, "joining_the_two_in_those_shapes": -4.38}, "rVV10's_term_within_the_whole_eV": -0.54, "bader_charges_e": {"net_on_the_adsorbate's_atoms": -0.97, "at_its_closest_bonds_before_and_after": {"adsorbate Cl (which had bonds to 1 B)": [-0.71, -0.68], "adsorbate B (which had bonds to 3 Cl)": [2.12, 1.08], "surface W (which had 3 C among its neighbours)": [0.72, 0.97]}}, "dipole_of_the_free_adsorbate_debye": 0.0, "work_function_clean_and_covered_eV": [5.17, 4.84], "d_band_centre_of_the_clean_site_from_the_fermi_level_eV": {"W": 0.42}, "vibrations": {"about": "Harmonic and unscaled. The slab is fixed but for atoms bonded to the adsorbate (unless 6.5 or more times as heavy as their partner), so some modes are partly the slab's. The zero-point change is with all of it fixed. The adsorbed list has only modes with over 12% of their kinetic energy on the adsorbate. Modes against the surface are rough, and those under 100 cm⁻¹ aren't listed.", "free_per_cm": [956, 953, 471, 455, 254, 254], "adsorbed_per_cm": [606, 604, 488, 332, 233, 221, 221, 211, 211, 173, 173, 157], "change_of_zero_point_energy_on_adsorption_eV": 0.0}, "structure": {"about": "In Å, from the slab's nearest atom, with z along the outward normal.", "cell_ang": [[10.071, 0.0, 0.0], [-5.035, 8.721, 0.0], [0.0, 0.0, 29.0]], "adsorbate": ["B -1.69 0.01 1.88", "Cl 0.06 0.00 2.56", "Cl -2.57 1.52 2.56", "Cl -2.57 -1.51 2.56"], "nearest_atoms_of_the_slab": ["W 0.00 0.00 0.00", "W -2.55 1.47 0.00", "W -2.54 -1.47 0.00", "C -0.86 1.44 -1.40", "C -0.86 -1.44 -1.40", "C -3.36 0.00 -1.40", "W 2.51 1.45 -0.08", "W -2.54 4.37 -0.08", "W 2.51 -1.45 -0.08", "W -5.06 2.92 -0.08", "W -2.54 -4.37 -0.08", "W -5.05 -2.91 -0.08"]}}, "as_the_other_functionals_relaxed_it": {"rev-vdW-DF2": {"lattice_longer_by_percent": 0.3, "bond_from_its_Cl_to_W_ang": 2.56}, "vdW-DF2": {"lattice_longer_by_percent": 2.4, "bond_from_its_Cl_to_W_ang": 2.67}}, "orbital_levels_from_the_vacuum_eV": {"about": "An empty level within 1.2 eV of the vacuum is left out.", "r²SCAN+rVV10": {"free_adsorbate": {"highest_filled": -8.0, "lowest_empty": -2.4}}}, "runs_below": "They are those on the slab with its adsorbate, and any that ran out of memory. The references' had like inputs, and are left out with their warnings. The first steps were stopped after six on purpose, which the DFT code can call a failure.", "run_times": ["relaxations with a learned potential, and not DFT (88 atoms): 18 s on one shared H100.", "search for poses with the learned potential PET-MAD-S 1.6.0 and D3 (88 atoms): 978 s on 16 vCPUs (AMD EPYC).", "r²SCAN+rVV10 first steps from several poses in the DFT code, 3 runs (88 atoms): 375 to 1,704 s each on 8 vCPUs (AMD EPYC, Intel Xeon).", "r²SCAN+rVV10 relaxation (88 atoms): 96 s on 8 vCPUs (AMD EPYC).", "r²SCAN+rVV10 forces at displaced structures, for vibrations, in the DFT code (88 atoms): 2,634 s on 8 vCPUs (Intel Xeon).", "r²SCAN+rVV10 single point, 3 runs (88 atoms): 429 to 542 s each on 8 vCPUs (AMD EPYC, Intel Xeon).", "rev-vdW-DF2 relaxation, 2 runs (88 atoms): 79 to 92 s each on 8 vCPUs (AMD EPYC).", "rev-vdW-DF2 single point, 2 runs (88 atoms): 64 to 86 s each on 8 vCPUs (AMD EPYC, Intel Xeon).", "vdW-DF2 relaxation, 2 runs (88 atoms): 101 to 194 s each on 8 vCPUs (AMD EPYC, Intel Xeon).", "vdW-DF2 single point, 2 runs (88 atoms): 79 to 87 s each on 8 vCPUs (AMD EPYC)."]}